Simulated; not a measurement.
{"formula": "SrCaAl2Si2", "space_group": "P-3m1", "property": "relaxed structure and formation energy", "method": {"name": "r²SCAN", "program": "dft", "known_error": "On alloys and other crystals with few anions or none in our tests, it missed measured formation enthalpies by 0.05 eV per atom and volumes by 1.5% on average. Its competing phases and elements may have used any of our builds. Put on one zero, their energies agreed within 0.13 meV per atom in nine of ten, but about one magnetic run in fifty ended in another state."}, "notes": ["A learned potential took the relaxation's first steps, and DFT finished it. No distortion of lower symmetry was looked for, except any that an order of spins or orbitals brings, so the crystal may be unstable against one.", "The hull is built from a list of measured and predicted phases of these elements, in the same method. Most of those were relaxed by a learned potential and then loosely by DFT, which in a few left the potential's cell as it was.", "The states at the Fermi level are averaged over about 0.1 eV.", "The formation energy is relative to fcc Sr (ferromagnetic in r²SCAN, unlike the real metal; the moments lower that metal by about 8 meV per Sr atom), fcc Ca, fcc Al and diamond Si.", "Our list of phases has no other structure of this formula, so none was compared."], "values": {"formation_energy_eV_per_atom": -0.442, "energy_above_hull_meV_per_atom": 14, "cohesive_energy_eV_per_atom": 3.84, "band_gap_eV": 0.0, "states_at_fermi_level_per_eV_per_atom": 0.37, "unenhanced_sommerfeld_coefficient_mJ_per_K2_per_mol_of_atoms": 0.87, "density_g_per_cm3": 2.78, "volume_Å3_per_atom": 23.64, "magnetic_order": "none", "dimensions_of_bonding": 3, "is_polar": false, "nearest_neighbours_Å": {"Al–Si": 2.43, "Ca–Si": 3.27, "Sr–Al": 3.41}, "neighbours": {"Sr": "6 Al at 3.41 Å, 6 Si at 3.44 Å and 6 Sr at 4.22 Å", "Ca": "6 Si at 3.27 Å and 6 Al at 3.29 Å", "Al": "3 Si at 2.43 Å, 3 Ca at 3.29 Å and 3 Sr at 3.41 Å", "Si": "3 Al at 2.43 Å, 3 Ca at 3.27 Å and 3 Sr at 3.44 Å"}, "lowest_mixture_of_other_formulas": [{"formula": "CaAlSi", "space_group": "P-6m2", "share_of_atoms": 0.5, "formation_energy_eV_per_atom": -0.445, "structure_is_from": "the Materials Project"}, {"formula": "SrAlSi", "space_group": "P-6m2", "share_of_atoms": 0.5, "formation_energy_eV_per_atom": -0.466, "structure_is_from": "the Materials Project"}], "energy_above_that_mixture_meV_per_atom": 14}, "structure": {"cell": {"a": 4.216, "c": 9.211}, "sites": [["Sr", "1a", 0, 0, 0], ["Ca", "1b", 0, 0, 0.5], ["Al", "2d", "1/3", "2/3", 0.2595], ["Si", "2d", "1/3", "2/3", 0.7365]], "relaxed_in": "r²SCAN", "before_relaxation": {"source": "a calculated one from the Alexandria database", "space_group": "P-3m1", "cell": {"a": 4.227, "c": 9.184}, "sites": [["Sr", "1a", 0, 0, 0], ["Ca", "1b", 0, 0, 0.5], ["Al", "2d", "1/3", "2/3", 0.2588], ["Si", "2d", "1/3", "2/3", 0.7359]]}}, "notes_on_the_results": {"notes": ["No moments survive from a start with parallel spins."]}, "run_times": {"relaxation_and_ground_state": ["The learned potential PET-MAD, first guess at the structure, which DFT may not use (6 atoms): 11 s on 4 vCPUs (AMD EPYC).", "r²SCAN single point, 4 runs (6 atoms): from 5 s (243 k-points, light settings) to 10 s (882 k-points) on 4 vCPUs (AMD EPYC), summing to 30 s.", "r²SCAN relaxation (6 atoms, 300 k-points, 5 steps): 12 s on 4 vCPUs (AMD EPYC).", "r²SCAN relaxation (6 atoms, 882 k-points, 4 steps): 8 s on 16 vCPUs (AMD EPYC).", "r²SCAN single point with band energies (6 atoms, 450 k-points, bands at 192 k-points): 15 s on 4 vCPUs (AMD EPYC).", "Together these used 6.7 vCPU-minutes."]}}